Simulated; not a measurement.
{"formula": "Sc4Mn2Cu3C3", "space_group": "C2/c", "property": "electric field gradients and quadrupole couplings", "method": {"name": "r²SCAN", "program": "dft", "known_error": "In our tests on 74 crystals, none a known magnet or with a U, 83 quadrupole couplings lay typically 10% from the measured ones, but small ones can be far off, and in four salts with nearly degenerate d orbitals Fe's Mössbauer splittings were mostly 1.6 to 3 times too large."}, "notes": ["The gradients are for atoms at rest. Vzz is the tensor's principal value of largest size. A coupling is the size of eQVzz/h, for the isotope's tabulated quadrupole moment Q (Stone, IAEA, INDC(NDS)-0833, 2021). A site's number counts its element's sites in the structure's order.", "The gradients are those of the magnetic state, whose order, uneven filling of the orbitals or slight distortion can give a site a gradient or an asymmetry that the structure's symmetry forbids. Where it makes a site's atoms differ, the largest is given. An NQR line leaves out the hyperfine field of that order, which would split it.", "The remaining notes are on the crystal's structure and ground state.", "r²SCAN can give a metal moments that are too large, or that the real one lacks, and can choose the wrong order."], "caution": "Some of these results are doubtful; see the notes after them.", "structure": {"cell": {"a": 9.542, "b": 5.516, "c": 13.211, "beta": 104.72}, "sites": [["Sc", "8f", 0.1193, 0.0737, 0.1017], ["Sc", "8f", 0.2094, 0.088, 0.3983], ["Mn", "8f", 0.0646, 0.4112, 0.9308], ["Cu", "4e", 0, 0.8344, 0.25], ["Cu", "8f", 0.1261, 0.4575, 0.2482], ["C", "4c", 0.25, 0.25, 0], ["C", "8f", 0.0793, 0.2615, 0.4998]], "relaxed_in": "r²SCAN", "starting_structure": "a calculated one from the Open Quantum Materials Database"}, "values": {"sites": {"Sc1": {"Vzz_1e21_V_per_m2": 0.76, "asymmetry": 0.3, "isotope": "45Sc", "quadrupole_coupling_size_MHz": 4.02, "highest_NQR_line_MHz": 0.853}, "Sc2": {"Vzz_1e21_V_per_m2": 0.7, "asymmetry": 0.04, "isotope": "45Sc", "quadrupole_coupling_size_MHz": 3.7, "highest_NQR_line_MHz": 0.792}, "Mn": {"Vzz_1e21_V_per_m2": 4.08, "asymmetry": 0.47, "isotope": "55Mn", "quadrupole_coupling_size_MHz": 32.6, "highest_NQR_line_MHz": 9.4}, "Cu1": {"Vzz_1e21_V_per_m2": -2.3, "asymmetry": 0.97, "isotope": "63Cu", "quadrupole_coupling_size_MHz": 12.3, "highest_NQR_line_MHz": 7.03}, "Cu2": {"Vzz_1e21_V_per_m2": 1.82, "asymmetry": 0.63, "Vzz_axis": "at 59° to its shortest bond (to Cu)", "isotope": "63Cu", "quadrupole_coupling_size_MHz": 9.7, "highest_NQR_line_MHz": 5.16}, "C1": {"Vzz_1e21_V_per_m2": 0.86, "asymmetry": 0.02}, "C2": {"Vzz_1e21_V_per_m2": 0.9, "asymmetry": 0.06}}}, "ground_state": {"method": "r²SCAN", "program": "dft", "energy_above_hull_meV_per_atom": 125, "magnetic_order": "antiferromagnetic"}, "notes_on_the_results": {"notes": ["By Löwdin's projections, Cu1's d orbitals hold 9.75 electrons, and dxy + dx²−y² − (dxz + dyz)/2 − dz² is +0.02, with z along the axis of Vzz; Cu2's d orbitals hold 9.76 electrons, and dxy + dx²−y² − (dxz + dyz)/2 − dz² is −0.02, with z along the axis of Vzz. These counts move charge from anions to cations, so they compare only between sites with like neighbours, and to about 0.03 electron. A positive imbalance makes Vzz more positive, but uneven p orbitals, which aren't counted, often outweigh it.", "At Sc1, Sc2, Mn, C1 and C2, a coarser mesh of k-points may change the gradient by up to a quarter, or by 0.04 × 10²¹ V/m² where it is small.", "Where the asymmetry is near 1, Vzz's sign and axis say little."]}, "run_times": {"this_property": ["r²SCAN single point with electric field gradients, 2 runs (24 atoms, spin-polarised): 1.9 min (300 k-points) and 4.3 min (576 k-points) on 16 vCPUs (AMD EPYC).", "r²SCAN single point (24 atoms, 300 k-points, spin-polarised): 2.4 min on 16 vCPUs (AMD EPYC).", "Together these used 2.3 vCPU-hours."]}}